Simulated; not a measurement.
{"formula": "Y3BiO6", "space_group": "Cmc2_1", "property": "spin–orbit splittings at the band edges", "method": {"name": "r²SCAN with spin–orbit coupling", "program": "dft", "known_error": "In our tests on 11 semiconductors with no atom heavier than tellurium, r²SCAN's split-off energies were typically 5% under the measured ones (in Carrier and Wei, arXiv:cond-mat/0403409), while its gaps are usually too narrow, and its spin splittings have had only one test against measurement (Sakano et al., arXiv:1205.3005)."}, "notes": ["The bands, and so the gap, were made self-consistent with spin–orbit coupling, with no atom moved.", "Coordinates of k are in the reciprocal axes of the conventional cell.", "The remaining notes are on the crystal's structure and ground state.", "With spin–orbit coupling a gap in r²SCAN is usually too narrow, so it needn't be nearer the real one than the gap without."], "values": {"r²SCAN_gap_without_the_coupling_eV": 2.14, "r²SCAN_gap_with_the_coupling_eV": 1.8, "valence_top_at": "near k = (0, 0.08, 0)", "conduction_bottom_at": "near k = (0.08, 0, 0)", "valence_spin_splitting_meV": 11, "valence_spin_splitting_coefficient_α_eV_Å": 0.13, "conduction_spin_splitting_meV": 68, "conduction_spin_splitting_coefficient_α_eV_Å": 0.59}, "structure": {"cell": {"a": 8.876, "b": 11.233, "c": 5.795}, "sites": [["Y", "4a", 0, 0.0999, 0], ["Y", "8b", 0.1956, 0.3942, 0.0501], ["Bi", "4a", 0, 0.3213, 0.5672], ["O", "4a", 0, 0.2788, 0.165], ["O", "4a", 0, 0.4783, 0.8132], ["O", "8b", 0.1629, 0.0196, 0.2705], ["O", "8b", 0.1678, 0.2321, 0.7713]], "relaxed_in": "r²SCAN", "starting_structure": "a calculated one from the Alexandria database"}, "ground_state": {"method": "r²SCAN", "program": "dft", "energy_above_hull_meV_per_atom": 96, "magnetic_order": "none"}, "notes_on_the_results": {"notes": ["Without the coupling, neither edge is a threefold level that lies clear of the other bands, so no split-off energy is given.", "Spins at the valence edge: the band's two branches lie 11 meV apart. The edge lies 0.047 Å⁻¹ from Γ, where time reversal makes them meet, and under 1 meV higher than the band there. Near Γ they part by 2αk, with a linear coefficient α of 0.13 eV Å along [0 1 0], 0.09 along [1 0 0], and next to nothing at right angles to both. The spins circle round the point at right angles to k, in Rashba's pattern. Their component along any one axis makes up at most 65% of their squared length, with each direction of k weighted by its splitting squared. Rashba's pattern makes up 98% of the spins' squared length, with the same weights.", "Spins at the conduction edge: the band's two branches lie 68 meV apart. The edge lies 0.059 Å⁻¹ from Γ, where time reversal makes them meet, and 16 meV lower than the band there. Near Γ they part by 2αk, with a linear coefficient α of 0.59 eV Å along [1 0 0], 0.17 along [0 1 0], and next to nothing at right angles to both. The spins keep mostly to one axis, along [0 1 0]. Their component along it makes up 95% of their squared length, with each direction of k weighted by its splitting squared. Rashba's pattern makes up 27% of the spins' squared length, with the same weights.", "The remaining notes are on the crystal's structure and ground state.", "Without spin–orbit coupling, a wide gap in r²SCAN of an oxide of Bi is typically within about 10% of the measured edge of absorption."]}, "run_times": {"this_property": ["r²SCAN+SOC single point with band energies (20 atoms, 36 k-points, with a search for the band edges over many further k-points): 73 s on 16 vCPUs (AMD EPYC)."]}}